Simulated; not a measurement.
{"formula": "Pu2H2Br3Cl", "space_group": "P3m1", "property": "refractive index and optical absorption", "method": {"name": "r²SCAN+rVV10 by independent particles, moved to HSE06's gap, without excitons, local fields, phonons or spin–orbit coupling", "program": "dft", "known_error": "We have no test on magnets, and in our tests on 54 other crystals with direct gaps over 1.2 eV, it missed the refractive index measured below the gap by 3% on average."}, "notes": ["Spin–orbit coupling, which is left out, splits a partly filled f shell, and may change the gap and this spectrum markedly.", "The onsets share the error of HSE06's gap. We have no test on such magnets, and in our tests on four magnetic dioxides of actinides HSE06 missed the measured gap by 0.3 eV on average.", "The remaining notes are on the crystal's structure and ground state.", "A partly filled 5f shell has several states in r²SCAN, and a calculation can end in one that is up to 0.1 eV per atom above the lowest, with another gap and another ranking of the magnetic orders.", "r²SCAN puts the filled 5f levels of plutonium too high and the empty ones too low, so the real gap may be much wider than r²SCAN's, as it was by 1.5 to 2 eV in our tests of three dioxides.", "r²SCAN+rVV10 can choose the wrong magnetic order, or give one to a crystal that really has none."], "caution": "Some of these results are doubtful; see the notes after them.", "structure": {"cell": {"a": 3.919, "c": 13.688}, "sites": [["Pu", "1a", 0, 0, 0], ["Pu", "1a", 0, 0, 0.4877], ["H", "1b", "1/3", "2/3", 0.4898], ["H", "1c", "2/3", "1/3", 1.0016], ["Br", "1b", "1/3", "2/3", 0.1422], ["Br", "1b", "1/3", "2/3", 0.858], ["Br", "1c", "2/3", "1/3", 0.6308], ["Cl", "1c", "2/3", "1/3", 0.3608]], "relaxed_in": "r²SCAN+rVV10", "starting_structure": "a calculated one from the Open Quantum Materials Database"}, "values": {"refractive_index_at_long_wavelengths": 2.0, "electronic_permittivity": 4.0, "refractive_index_at_589_nm": 2.05, "refractive_index_at_589_nm_by_polarisation": {"across c": 2.09, "along c": 1.98}, "birefringence_at_long_wavelengths": 0.118, "birefringence_at_589_nm": 0.161, "abbe_number": 21, "onset_of_direct_absorption_at_1_per_μm_eV": 3.16, "onset_above_band_gap_eV": 0.16, "onset_of_direct_absorption_at_10_per_μm_eV": 3.22, "direct_absorption_at_589_nm_per_μm": 0, "efficiency_of_an_ideal_solar_cell_0.5_μm_thick_by_direct_absorption_percent": 2.7}, "ground_state": {"method": "r²SCAN+rVV10", "program": "dft", "energy_above_hull_meV_per_atom": 0, "magnetic_order": "antiferromagnetic", "kind_of_order_is_decided_in_this_method": false}, "notes_on_the_results": {"notes": ["Every transition is moved up by 2.49 eV, which makes the least direct gap 3.16 eV, as in HSE06. The band gap in HSE06 is 3.01 eV, and without phonons nothing is absorbed between the two.", "The transition across r²SCAN+rVV10's least direct gap is weak: its Kane energy 2|p|²/m is 0.01 eV, as a mean over polarisations (0.02 across c and 0.00 along c). No transition at that point up to 3.0 eV higher has a mean Kane energy of 1 eV. But absorption is strong just above that gap, so the transition across the least direct gap doesn't describe the edge.", "Some polarisation reaches 1 per μm at 3.16 eV, and at 3.37 eV all of them do, a spread of 0.21 eV.", "Up to 10 eV, the mean ε₂, smoothed by 0.1 eV, has peaks of 1.3 at 3.3 eV, 0.49 at 4.9 eV and 2.0 at 6.0 eV.", "Sunlight (AM1.5G) offers 1.8 mA/cm² above the band gap of 3.01 eV, of which a film 500 nm thick on a mirror, with no reflection at its front, absorbs 1.1 by direct transitions. With only the radiative loss of a perfect absorber with that gap, a film's efficiency would be 2.7%. That is as uncertain as the absorption near the edge.", "The shift exceeds the gap that it corrects, so the strength of the absorption near the edge is uncertain. Where that absorption is strong, the index is uncertain too, even at long wavelengths. In a magnet one shift for all transitions is crude, and those within an ion's own shell, which colour many such crystals, are missing. Its magnetic order, with its orbitals, has less symmetry than the given structure, and so adds to any difference between polarisations. Domains, or warmth, would average that part out. Local fields would lower the index and the absorption most for light polarised perpendicular to its layers. In our tests on four layered semiconductors, that index less the one within the layers was 0.2 to 0.6 too high, so a large birefringence may be half the real one, and a small one many times too small or of the wrong sign. With Pu, spin–orbit coupling could lower the edge by anything from almost nothing to about 1.2 eV, and no value from this spectrum is corrected for that. If p, d or f levels of Pu form a band edge, spin–orbit coupling mixes them, which can brighten a weak or forbidden transition, though not one that parity forbids, and can shrink the spread between polarisations. r²SCAN+rVV10 misplaces the f levels of Pu, so the transitions from or to them are unreliable.", "The order of its spins splits polarisations that the given structure makes alike, so the spread of the onsets is unsure, and the birefringence may owe something to that order.", "The remaining notes are on the crystal's structure and ground state.", "The ground state's moments on plutonium are the spins alone, without the orbital moments that spin–orbit coupling brings. The real moments on plutonium, and their order, may be quite different, or they may vanish.", "The magnetic order is undecided, since the lowest states are too close to rank with confidence.", "The gap depends on the order: in r²SCAN+rVV10 and on the same k-points, another state, with a net moment of 10.0 μB per formula unit, has a gap that is 0.15 eV narrower.", "In its magnetic order, a distortion shifts atoms by up to 0.01 Å, which is averaged out in the structure that is given."]}, "run_times": {"this_property": ["HSE06 single point with band energies, 2 runs (16 atoms, 30 k-points, bands at 8 k-points, spin-polarised): 21 to 57 min each on 16 vCPUs (Intel Xeon).", "PBEsol+U single point, with its SCF unconverged (16 atoms, 8 k-points, spin-polarised): 3.9 min on 4 vCPUs (Intel Xeon).", "PBEsol+U single point, 2 runs (16 atoms, 8 k-points, spin-polarised): 39 to 77 s each on 4 vCPUs (Intel Xeon).", "PBEsol+U search for the lowest filling of the orbitals (16 atoms, 8 k-points, spin-polarised, light settings): 10 min on 4 vCPUs (Intel Xeon).", "r²SCAN+rVV10 single point with independent-particle optics, 2 runs (16 atoms, 144 k-points, spin-polarised): 93 s (1 k-point for the optics, 72 empty bands) and 31 min (116 empty bands, k·p interpolation between the k-points) on 16 vCPUs.", "Together these used 31 vCPU-hours."]}}